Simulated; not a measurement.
{"formula": "Cu2CdI2Br2", "space_group": "P2", "property": "effective masses", "method": {"name": "r²SCAN+rVV10 without spin–orbit coupling or phonons, as the bare bands' conductivity masses, averaged over each edge's carriers at 300 K", "program": "The DFT code and BoltzTraP2 26.3.1"}, "notes": ["A carrier's mass is the harmonic mean over directions.", "The distance to the next band is the least at one k-point, among the states within 0.1 eV of the edge.", "Spin–orbit coupling on its heavy atoms can change the masses markedly.", "The remaining notes are on the crystal's structure and ground state.", "r²SCAN binds monovalent Cu in halides too weakly against divalent Cu and the metal, by 0.3 to 0.5 eV for each Cu atom in our tests against measurement. So it makes the real CuCl, CuBr and CuI unstable, and halides with less Cu too stable.", "r²SCAN+rVV10 puts Cu's and Ag's filled d levels too high, so such a compound's gap is typically 1 to 2 eV too narrow, and can close."], "caution": "Some of these results are doubtful; see the notes after them.", "structure": {"cell": {"a": 5.931, "b": 5.744, "c": 6.045, "beta": 91.93}, "sites": [["Cu", "1a", 0, 0, 0], ["Cu", "1c", 0.5, 0.5063, 0], ["Cd", "1b", 0, 0.5134, 0.5], ["I", "2e", 0.2765, 0.232, 0.2501], ["Br", "2e", 0.2552, 0.7669, 0.7726]], "relaxed_in": "r²SCAN+rVV10", "starting_structure": "a calculated one from the Open Quantum Materials Database"}, "values": {"electron_mass_mₑ": 0.26, "electron_masses_by_direction_mₑ": {"at 4° from [101]": 0.27, "across that direction": 0.26}, "electron_density_of_states_mass_mₑ": 0.25, "effective_density_of_conduction_states_at_300_K_per_cm3": 3.2e+18, "conduction_bottom_at": "Γ", "distance_to_the_next_conduction_band_eV": 1.84, "hole_mass_mₑ": 1.9, "hole_masses_by_direction_mₑ": {"at 12° from [101]": 1.3, "along b": 1.8, "at 11° from [10−1]": 3.3}, "hole_density_of_states_mass_mₑ": 2.8, "effective_density_of_valence_states_at_300_K_per_cm3": 1.2e+20, "valence_top_at": "Γ", "distance_to_the_next_valence_band_eV": 0.01}, "ground_state": {"method": "r²SCAN+rVV10", "program": "dft", "energy_above_hull_meV_per_atom": 78, "magnetic_order": "none"}, "notes_on_the_results": {"notes": ["The gap of these bands, 1.31 eV, is well under HSE06's with spin–orbit coupling, 2.21, so a light band's mass is probably too light."], "on_the_method": {"known_error": "These bands' gap is far from HSE06's, which our tests don't cover, and a light band's mass can then be off by a factor of two or more."}}, "run_times": {"this_property": ["r²SCAN+rVV10 single point with band energies (7 atoms, 48 k-points, bands at 78 k-points): 33 s on 4 vCPUs (Intel Xeon).", "r²SCAN+rVV10 single point with band energies, 4 runs (7 atoms, 48 k-points): from 9 s (bands at 320 k-points) to 17 s (bands at 262 k-points) on 16 vCPUs (Intel Xeon), summing to 53 s.", "BoltzTraP2, band interpolation and Boltzmann transport (7 atoms, 5 bands, 604 irreducible k-points): 6 s on 4 vCPUs (Intel Xeon).", "Together these used 17 vCPU-minutes."]}}